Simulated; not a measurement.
{"formula": "Zn2As2O7", "space_group": "C2/c", "property": "point defect", "of": {"defect": "Li on Zn's site", "site": ["Zn", "8f", 0.1845, 0.3136, 0.7078]}, "method": {"name": "HSE06 supercell at one k-point, with the atoms held where r²SCAN left them after a search in PBEsol, and corrected for its size", "program": "VASP 6.6.1, with our DFT code for the band gap and the permittivities, and pydefect 0.10.1 for the correction", "known_error": "Only two deep acceptors' levels were checked, which were 0.06 and 0.13 eV deeper than measured; it binds localised holes less deeply than our study in r²SCAN, by up to 2 eV in the widest gaps."}, "notes": ["Charges from +1 to −1 were calculated, in a supercell of 66 atoms whose images lie 8.4 Å apart. There, at one mean-value k-point, away from Γ, VASP relaxed twelve defect structures with PBEsol, and then, with r²SCAN, the best at each charge that the defect held. A relaxation stops, often at its first step in the second functional, once it is predicted to gain under 4 meV more in the first or 8 meV in the second, and that gain is counted. One that runs out of steps may have up to 50 meV left. The size correction (after Kumagai and Oba) uses a static permittivity of 8.3 to 11.3 by axis. Of three sites it is on the one that is lowest at a charge of −1, by 0.02 and 0.09 eV in PBEsol. Its other charges were started only there, and on another site its levels may differ.", "This Li has no valence electron left to give once the defect's charge is −1, so at +1 the further holes are on the host's atoms. Only the nearest neighbours are listed, so longer bonds may be left out.", "The remaining notes are on the crystal's structure and ground state.", "The gap in r²SCAN is typically 20 to 30% too narrow, by our tests."], "caution": "Some of these results are doubtful; see the notes after them.", "values": {"host_band_gap_eV": 4.19, "stable_charges": [1, 0, -1], "further_charges_may_be_stable": true, "transition_levels": [{"charges": "+1/0", "above_valence_band_eV": 0.37, "below_conduction_band_eV": 3.82}, {"charges": "0/-1", "above_valence_band_eV": 0.7, "below_conduction_band_eV": 3.5}]}, "structure": {"cell": {"a": 20.171, "b": 8.422, "c": 9.659, "beta": 100.04}, "sites": [["Zn", "8f", 0.0158, 0.1853, 0.0377], ["Zn", "8f", 0.164, 0.3152, 0.1651], ["Zn", "8f", 0.1845, 0.3136, 0.7078], ["As", "8f", 0.0684, 0.4832, 0.8679], ["As", "8f", 0.0984, 0.0017, 0.3135], ["As", "8f", 0.2408, 0.0186, 0.539], ["O", "4e", 0, 0.5942, 0.25], ["O", "8f", 0.0315, 0.0123, 0.8956], ["O", "8f", 0.0517, 0.3473, 0.4411], ["O", "8f", 0.0861, 0.3337, 0.984], ["O", "8f", 0.0925, 0.1597, 0.2056], ["O", "8f", 0.1159, 0.1611, 0.7331], ["O", "8f", 0.1306, 0.4986, 0.7728], ["O", "8f", 0.1603, 0.0617, 0.4535], ["O", "8f", 0.2071, 0.4916, 0.5785], ["O", "8f", 0.2372, 0.1544, 0.1243], ["O", "8f", 0.2443, 0.3263, 0.3517]], "relaxed_in": "r²SCAN", "starting_structure": "a measured one from the Crystallography Open Database"}, "ground_state": {"method": "r²SCAN", "program": "our DFT code", "energy_above_hull_meV_per_atom": 0, "magnetic_order": "none"}, "notes_on_the_results": {"notes": ["VASP then ran HSE06 on three of the defect's structures and on the perfect cell, with the atoms held. Those are the states that were stable in r²SCAN or might become so, and the hybrid hasn't tested any other charge. The valence-band top is the perfect cell's highest level, moved by r²SCAN's step from its k-point to the true top, and the gap of 4.2 eV is HSE06's by our DFT code.", "As the Fermi level rises through the gap, the defect's charge goes from +1 to 0, then −1. (+1/0) lies 0.37 eV above the valence-band top and 3.82 eV below the conduction-band bottom. (0/−1) lies 0.70 eV above the valence-band top and 3.50 eV below the conduction-band bottom.", "Counting from the valence-band top, the study from r²SCAN's energies, in the same gap, has (0/−1) at 1.25 eV. That study's energy at a charge of 0 isn't plain r²SCAN's, whose self-interaction tends to spread a carrier. The trapped hole's energy is taken from its orbital, as calculated in the same structure without that carrier.", "At a charge of −1, it has 5 O at 1.92 to 2.08 Å, where Zn had 5 O at 1.94 to 2.07 Å. At a charge of 0, with one unpaired electron and 75% of the atoms' spin on one O, it has 5 O at 1.95 to 2.10 Å, where Zn had 5 O at 1.94 to 2.07 Å. At a charge of +1, it has 5 O at 1.88 to 2.08 Å, where Zn had 5 O at 1.94 to 2.07 Å, and lies 0.3 Å off the site, and one O atom has moved 1.1 Å off its site, and two O have formed a bond of 1.47 Å.", "At a charge of 0, HSE06 leaves a force of 0.8 eV/Å, net of any in the perfect cell, on an atom, so that state might gain up to some tenths of an eV by relaxing. With self-interaction taken out, the study in r²SCAN traps a hole 1.25 eV from the valence-band top, at a charge of 0. Methods can differ by half an eV or more on such a carrier, even on one structure.", "No starting structure put a second hole into the first one's distortion, so a state with two may lie lower than any here, which would deepen its level or add one.", "In the study in r²SCAN, the last hole at a charge of +1 is bound hardly more deeply, if at all, than one that traps itself in the perfect crystal, which gains 0.50 eV with its self-interaction avoided. So it may belong or pass to the host, and that charge may not be stable. HSE06 often makes so wide a gap too narrow, by a few tenths of an eV or, in the widest, by over 2 eV, so levels may lie further from one edge or both than is given, and one just inside the true gap may be missed."]}, "run_times": {"this_property": ["Our DFT code, r²SCAN single point (66 atoms, 15 k-points): 12 s on 16 vCPUs (AMD EPYC).", "Our DFT code, HSE06 single point with band energies (66 atoms, 9 k-points, bands at 1 k-point): 3.9 min on 32 vCPUs (AMD EPYC).", "Our DFT code, r²SCAN single point with band energies (66 atoms, 30 k-points, bands at 4 k-points): 25 s on 16 vCPUs (AMD EPYC).", "Our DFT code, r²SCAN DFPT Γ-point phonons, permittivity and Born charges with their ground state (66 atoms, 30 k-points, further k-points of its own for the field's response): 12 min on 16 vCPUs (AMD EPYC).", "pydefect, finite-size charge corrections, 19 runs: 2 to 4 s each on 4 vCPUs (AMD EPYC), summing to 53 s.", "Its runs, timed or not, include those on the perfect crystal, and the semilocal search for the defect's structures."]}}